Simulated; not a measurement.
{"formula": "LaNi2GaSn", "space_group": "P4/nmm", "property": "relaxed structure and formation energy", "method": {"name": "r²SCAN", "program": "dft", "known_error": "On alloys and other crystals with few anions or none in our tests, it missed measured formation enthalpies by 0.05 eV per atom and volumes by 1.5% on average. Its competing phases and elements may have used any of our builds. Put on one zero, their energies agreed within 0.13 meV per atom in nine of ten, but about one magnetic run in fifty ended in another state."}, "notes": ["A learned potential took the relaxation's first steps, and DFT finished it. No distortion of lower symmetry was looked for, except any that an order of spins or orbitals brings, so the crystal may be unstable against one.", "The values with spin–orbit coupling rest on a further run, with no atom moved. All the others leave it out.", "The hull is built from a list of measured and predicted phases of these elements, in the same method. Most of those were relaxed by a learned potential and then loosely by DFT, which in a few left the potential's cell as it was.", "In our tests the cohesive energies of 22 transition metals missed by 0.4 eV per atom on average, and a compound carries its elements' errors in proportion.", "The states at the Fermi level are averaged over about 0.1 eV.", "A label such as Ni1 counts that element's sites, in the structure's order.", "Our list of phases has no other structure of this formula, so none was compared.", "r²SCAN puts grey tin, the reference for Sn, about 0.1 eV per atom too far below white tin, the metal (against the real difference in Mehl et al., arXiv:2010.07168). So a metal's formation energy can be about 0.1 eV too high for each Sn atom, as our fit to measured intermetallics also finds, with a wide scatter. That changes its energy above the hull only where elemental Sn is a competing phase."], "structure": {"origin_choice": 2, "cell": {"a": 4.377, "c": 9.883}, "sites": [["La", "2c", 0.25, 0.25, 0.2537], ["Ni", "2a", 0.75, 0.25, 0], ["Ni", "2c", 0.25, 0.25, 0.6101], ["Ga", "2b", 0.75, 0.25, 0.5], ["Sn", "2c", 0.25, 0.25, 0.8686]], "relaxed_in": "r²SCAN", "before_relaxation": {"source": "a calculated one from the Open Quantum Materials Database", "space_group": "P4/nmm", "origin_choice": 2, "cell": {"a": 4.411, "c": 9.91}, "sites": [["La", "2c", 0.25, 0.25, 0.2534], ["Ni", "2a", 0.75, 0.25, 0], ["Ni", "2c", 0.25, 0.25, 0.6113], ["Ga", "2b", 0.75, 0.25, 0.5], ["Sn", "2c", 0.25, 0.25, 0.868]]}}, "values": {"formation_energy_eV_per_atom": -0.561, "energy_above_hull_meV_per_atom": 25, "cohesive_energy_eV_per_atom": 4.43, "band_gap_eV": 0.0, "states_at_fermi_level_per_eV_per_atom": 0.83, "unenhanced_sommerfeld_coefficient_mJ_per_K2_per_mol_of_atoms": 1.97, "density_g_per_cm3": 7.8, "volume_Å3_per_atom": 18.93, "magnetic_order": "none", "formation_energy_with_spin_orbit_eV_per_atom": -0.562, "band_gap_with_spin_orbit_eV": 0.0, "states_at_fermi_level_with_spin_orbit_per_eV_per_atom": 0.84, "dimensions_of_bonding": 3, "is_polar": false, "nearest_neighbours_Å": {"Ni–Ga": 2.44, "Ni–Sn": 2.54, "La–Ga": 3.27}, "neighbours": {"La": "4 Ga at 3.27 Å, 4 Sn at 3.32 Å and 9 Ni (4 at 3.33, 4 at 3.37 and 1 at 3.52 Å) [1 more Sn at 3.81 Å]", "Ni1": "4 Sn at 2.54 Å, 4 Ni at 3.09 Å and 4 La at 3.33 Å", "Ni2": "4 Ga at 2.44 Å, 1 Sn at 2.55 Å and 5 La (4 at 3.37 and 1 at 3.52 Å)", "Ga": "4 Ni at 2.44 Å, 4 Ga at 3.09 Å and 4 La at 3.27 Å", "Sn": "5 Ni (4 at 2.54 and 1 at 2.55 Å) and 4 La at 3.32 Å [1 more La at 3.81 Å]"}, "lowest_mixture_of_other_formulas": [{"formula": "LaNiSn2", "space_group": "Cmcm", "share_of_atoms": 0.4, "formation_energy_eV_per_atom": -0.698, "structure_is_from": "the Materials Project"}, {"formula": "LaNi2Ga3", "space_group": "Cmcm", "share_of_atoms": 0.3, "formation_energy_eV_per_atom": -0.612, "structure_is_by_analogy": true}, {"formula": "LaNi4Ga", "space_group": "Cmmm", "share_of_atoms": 0.3, "formation_energy_eV_per_atom": -0.408, "structure_is_by_analogy": true}], "energy_above_that_mixture_meV_per_atom": 25}, "notes_on_the_results": {"notes": ["The formation energy is relative to double hcp La, ferromagnetic fcc Ni, α-Ga and grey Sn.", "No lower state came from starting with parallel or opposed spins."]}, "run_times": {"relaxation_and_ground_state": ["The learned potential PET-OMat, first guess at the structure, which DFT may not use (10 atoms): 13 s on 4 vCPUs (AMD EPYC).", "r²SCAN single point, 9 runs (10 atoms): from 9 s (196 k-points, light settings) to 24 s (192 k-points, spin-polarised, light settings) on 4 vCPUs (AMD EPYC), summing to 2.4 min.", "r²SCAN single point, 3 runs (20 atoms, spin-polarised, light settings): from 16 s (98 k-points) to 40 s (96 k-points) on 16 vCPUs (AMD EPYC), summing to 77 s.", "r²SCAN relaxation (10 atoms, 196 k-points, 7 steps): 23 s on 4 vCPUs (AMD EPYC).", "r²SCAN single point with band energies (10 atoms, 256 k-points, bands at 126 k-points): 12 s on 16 vCPUs (AMD EPYC).", "r²SCAN single point with density of states (10 atoms, 147 k-points, 1,176-point k-mesh for the density of states): 20 s on 4 vCPUs (AMD EPYC).", "r²SCAN+SOC single point with density of states (10 atoms, 147 k-points, 1,176-point k-mesh for the density of states): 31 s on 16 vCPUs (AMD EPYC).", "Together these used 45 vCPU-minutes."]}}